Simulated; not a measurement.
{"formula": "CeMg2Si2", "space_group": "P4/mmm", "property": "electric field gradients and quadrupole couplings", "method": {"name": "r²SCAN", "program": "dft", "known_error": "In our tests on 74 crystals, none a known magnet or with a U, 83 quadrupole couplings lay typically 10% from the measured ones, but small ones can be far off, and in four salts with nearly degenerate d orbitals Fe's Mössbauer splittings were mostly 1.6 to 3 times too large."}, "notes": ["The gradients are for atoms at rest. Vzz is the tensor's principal value of largest size. A coupling is the size of eQVzz/h, for the isotope's tabulated quadrupole moment Q (Stone, IAEA, INDC(NDS)-0833, 2021).", "Spin–orbit coupling is left out, which can move the gradients at and beside Ce. In our tests it moved some heavy elements' by next to nothing, and Bi's in Bi₂Se₃ by over half.", "The gradients are those of the magnetic state, whose order, uneven filling of the orbitals or slight distortion can give a site a gradient or an asymmetry that the structure's symmetry forbids. Where it makes a site's atoms differ, the largest is given. An NQR line leaves out the hyperfine field of that order, which would split it.", "The remaining notes are on the crystal's structure and ground state.", "r²SCAN leaves the 4f electron of trivalent Ce at the Fermi level, which can make an insulator a metal. A partly filled 4f shell has several states in r²SCAN, and a calculation can end in one that is up to 0.1 eV per atom above the lowest.", "r²SCAN can give a metal moments that are too large, or that the real one lacks, and can choose the wrong order."], "caution": "Some of these results are doubtful; see the notes after them.", "structure": {"cell": {"a": 4.237, "c": 5.83}, "sites": [["Ce", "1a", 0, 0, 0], ["Mg", "2e", 0, 0.5, 0.5], ["Si", "2h", 0.5, 0.5, 0.197]], "relaxed_in": "r²SCAN", "starting_structure": "a calculated one from the Materials Project"}, "values": {"sites": {"Ce": {"Vzz_1e21_V_per_m2": null}, "Mg": {"Vzz_1e21_V_per_m2": 0.56, "asymmetry": 0.41, "Vzz_axis": "at right angles to c", "isotope": "25Mg", "quadrupole_coupling_size_MHz": 2.69, "highest_NQR_line_MHz": 0.782}, "Si": {"Vzz_1e21_V_per_m2": 1.07, "asymmetry": 0.01}}}, "ground_state": {"method": "r²SCAN", "program": "dft", "energy_above_hull_meV_per_atom": 0, "magnetic_order": "antiferromagnetic"}, "notes_on_the_results": {"notes": ["In 10²¹ V/m², Vzz comes out as −1.45 (asymmetry 0.51) at Ce. That isn't given as a value, since the f shell may be partly filled, and this calculation can't be relied on for which of its orbitals are filled.", "At Si, a coarser mesh of k-points may change the gradient by up to a quarter, or by 0.04 × 10²¹ V/m² where it is small."]}, "run_times": {"this_property": ["r²SCAN single point with electric field gradients, 2 runs (10 atoms, spin-polarised): 42 s (960 k-points) and 68 s (2,000 k-points) on 16 vCPUs (AMD EPYC)."]}}